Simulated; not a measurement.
{"formula": "Rb3VS4", "space_group": "Pnma", "property": "electric field gradients and quadrupole couplings", "method": {"name": "r²SCAN+rVV10", "program": "dft", "known_error": "In our tests on 74 crystals, 83 quadrupole couplings of various elements lay typically 10% from the measured ones, and within 25% four times in five, though small ones can be far off."}, "notes": ["The gradients are for atoms at rest. Vzz is the tensor's principal value of largest size. A coupling is the size of eQVzz/h, for the isotope's tabulated quadrupole moment Q (Stone, IAEA, INDC(NDS)-0833, 2021). A site's number counts its element's sites in the structure's order.", "The remaining notes are on the crystal's structure and ground state.", "The gap in r²SCAN+rVV10 is typically 20 to 30% too narrow, by our tests."], "structure": {"cell": {"a": 9.376, "b": 10.86, "c": 9.349}, "sites": [["Rb", "4c", 0.1463, 0.25, 0.0904], ["Rb", "8d", 0.0462, 0.5412, 0.2922], ["V", "4c", 0.2194, 0.25, 0.518], ["S", "4c", 0.0065, 0.25, 0.4298], ["S", "4c", 0.2056, 0.25, 0.7469], ["S", "8d", 0.1707, 0.5865, 0.9512]], "relaxed_in": "r²SCAN+rVV10", "starting_structure": "a measured one from the Crystallography Open Database"}, "values": {"sites": {"Rb1": {"Vzz_1e21_V_per_m2": 4.73, "asymmetry": 0.43, "isotope": "87Rb", "quadrupole_coupling_size_MHz": 15.3, "highest_NQR_line_MHz": 7.87}, "Rb2": {"Vzz_1e21_V_per_m2": 3.13, "asymmetry": 0.49, "isotope": "87Rb", "quadrupole_coupling_size_MHz": 10.1, "highest_NQR_line_MHz": 5.25}, "V": {"Vzz_1e21_V_per_m2": -0.61, "asymmetry": 0.21, "Vzz_axis": "along b", "isotope": "51V", "quadrupole_coupling_size_MHz": 0.762, "highest_NQR_line_MHz": 0.162}, "S1": {"Vzz_1e21_V_per_m2": 1.55, "asymmetry": 0.17, "isotope": "33S", "quadrupole_coupling_size_MHz": 2.6, "highest_NQR_line_MHz": 1.3}, "S2": {"Vzz_1e21_V_per_m2": 1.89, "asymmetry": 0.42, "isotope": "33S", "quadrupole_coupling_size_MHz": 3.17, "highest_NQR_line_MHz": 1.63}, "S3": {"Vzz_1e21_V_per_m2": 1.08, "asymmetry": 0.07, "isotope": "33S", "quadrupole_coupling_size_MHz": 1.81, "highest_NQR_line_MHz": 0.905}}}, "ground_state": {"method": "r²SCAN+rVV10", "program": "dft", "energy_above_hull_meV_per_atom": 0, "magnetic_order": "none"}, "notes_on_the_results": {"notes": ["By Löwdin's projections, V's d orbitals hold 3.72 electrons, and dxy + dx²−y² − (dxz + dyz)/2 − dz² is −0.02, with z along the axis of Vzz. These counts move charge from anions to cations, so they compare only between sites with like neighbours, and to about 0.03 electron. A positive imbalance makes Vzz more positive, but uneven p orbitals, which aren't counted, often outweigh it."]}, "run_times": {"this_property": ["r²SCAN+rVV10 single point with electric field gradients (32 atoms, 54 k-points): 23 s on 16 vCPUs (AMD EPYC).", "r²SCAN+rVV10 single point (32 atoms, 54 k-points): 33 s on 16 vCPUs (AMD EPYC).", "Together these used 15 vCPU-minutes."]}}